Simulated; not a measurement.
{"formula": "CaLa7Sc8O24", "space_group": "Pm", "property": "band gap", "method": {"name": "HSE06, without phonons or spin–orbit coupling", "program": "dft", "known_error": "In our tests HSE06 left no gap in two magnets that are measured to have one of about 1 eV or more."}, "notes": ["The calculation keeps the crystal's symmetry, so it could miss a gap that needs orbitals or charges to order, or atoms to pair.", "The remaining notes are on the crystal's structure and ground state.", "Without a U, r²SCAN can turn an insulating oxide or halide with moments into a metal.", "r²SCAN can give a metal moments that are too large, or that the real one lacks, and can choose the wrong order."], "caution": "The crystal's structure or ground state is in some doubt; see the notes after the results.", "values": {"band_gap_eV": 0.0, "sizes_of_the_largest_moments_within_atomic_spheres_μB": {"O": 0.12}}, "structure": {"cell": {"a": 8.094, "b": 8.083, "c": 8.105, "beta": 91.25}, "sites": [["Ca", "1a", -0.0001, 0, 0.0002], ["La", "1a", 0.0112, 0, 0.5102], ["La", "1a", 0.4995, 0, 0.4992], ["La", "1a", 0.5121, 0, 0.0084], ["La", "1b", 0.4529, 0.5, 0.0429], ["La", "1b", 0.4658, 0.5, 0.5553], ["La", "1b", 0.9557, 0.5, 0.5461], ["La", "1b", 0.9661, 0.5, 0.0558], ["Sc", "2c", 0.2308, 0.2472, 0.7798], ["Sc", "2c", 0.2309, 0.2471, 0.2744], ["Sc", "2c", 0.7341, 0.2486, 0.2745], ["Sc", "2c", 0.7362, 0.2477, 0.7798], ["O", "1a", 0.1631, 0, 0.2445], ["O", "1a", 0.2624, 0, 0.8438], ["O", "1a", 0.6685, 0, 0.7426], ["O", "1a", 0.7625, 0, 0.3464], ["O", "1b", 0.2032, 0.5, 0.7132], ["O", "1b", 0.2976, 0.5, 0.3107], ["O", "1b", 0.6994, 0.5, 0.2126], ["O", "1b", 0.7957, 0.5, 0.811], ["O", "2c", 0.1911, 0.308, 0.0269], ["O", "2c", 0.2785, 0.198, 0.5267], ["O", "2c", 0.4825, 0.1971, 0.2304], ["O", "2c", 0.4835, 0.2988, 0.8234], ["O", "2c", 0.6863, 0.3017, 0.5268], ["O", "2c", 0.7817, 0.1963, 0.0275], ["O", "2c", 0.9829, 0.2054, 0.7234], ["O", "2c", 0.9828, 0.3041, 0.3227]], "relaxed_in": "r²SCAN", "starting_structure": "a guess, made by putting other elements into another crystal's structure, and relaxing or resizing it with learned potentials"}, "ground_state": {"method": "r²SCAN", "program": "dft", "energy_above_hull_meV_per_atom": 27, "band_gap_eV": 0.0, "magnetic_order": "ferromagnetic", "kind_of_order_is_decided_in_this_method": false}, "notes_on_the_results": {"notes": ["It isn't counted as a half-metal in HSE06: the majority spin has a gap of 5.96 eV, but the Fermi level lies at or beyond its lower edge.", "The remaining notes are on the crystal's structure and ground state.", "The magnetic order is undecided, since no order with opposed spins was tried.", "The ground state's Fermi level lies less than 0.1 eV below a gap of about 4.5 eV, with 1 hole between them for every 40 atoms. A functional without exact exchange, or a high symmetry, can spread out a carrier that the real crystal traps."]}, "run_times": {"this_property": ["HSE06 single point with band energies (40 atoms, 36 k-points, bands at 12 k-points, spin-polarised): 4.5 min on 32 vCPUs (AMD EPYC)."]}}